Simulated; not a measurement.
{"formula": "Mg2Ir3Zn6", "space_group": "C2/m", "property": "electric field gradients and quadrupole couplings", "method": {"name": "r²SCAN", "program": "dft", "known_error": "These runs use's own PAW data, which differ from the ground state's."}, "notes": ["The gradients are for atoms at rest. Vzz is the tensor's principal value of largest size. A coupling is the size of eQVzz/h, for the isotope's tabulated quadrupole moment Q (Stone, IAEA, INDC(NDS)-0833, 2021). A site's number counts its element's sites in the structure's order.", "Spin–orbit coupling is left out, which can move the gradients at and beside Ir. In our tests it moved some heavy elements' by next to nothing, and Bi's in Bi₂Se₃ by over half."], "caution": "Some of these results are doubtful; see the notes after them.", "values": {"sites": {"Mg": {"Vzz_1e21_V_per_m2": -1.39, "asymmetry": 0.27, "isotope": "25Mg", "quadrupole_coupling_size_MHz": 6.71, "highest_NQR_line_MHz": 1.98}, "Ir1": {"Vzz_1e21_V_per_m2": -16.7, "asymmetry": 0.07, "Vzz_axis": "at 85° to its shortest bond (to Zn)", "isotope": "191Ir", "quadrupole_coupling_size_MHz": 329, "highest_NQR_line_MHz": 165}, "Ir2": {"Vzz_1e21_V_per_m2": -13.7, "asymmetry": 0.37, "Vzz_axis": "along its bonds to Ir and Zn", "isotope": "191Ir", "quadrupole_coupling_size_MHz": 270, "highest_NQR_line_MHz": 138}, "Zn1": {"Vzz_1e21_V_per_m2": -3.55, "asymmetry": 0.28, "isotope": "67Zn", "quadrupole_coupling_size_MHz": 10.5, "highest_NQR_line_MHz": 3.1}, "Zn2": {"Vzz_1e21_V_per_m2": 1.64, "asymmetry": 0.51, "isotope": "67Zn", "quadrupole_coupling_size_MHz": 4.84, "highest_NQR_line_MHz": 1.39}, "Zn3": {"Vzz_1e21_V_per_m2": 7.64, "asymmetry": 0.05, "isotope": "67Zn", "quadrupole_coupling_size_MHz": 22.5, "highest_NQR_line_MHz": 6.76}}}, "structure": {"cell": {"a": 8.892, "b": 3.689, "c": 9.782, "beta": 102.94}, "sites": [["Mg", "4i", 0.1841, 0, 0.2719], ["Ir", "2a", 0, 0, 0], ["Ir", "4i", 0.0886, 0, 0.6445], ["Zn", "4i", 0.2696, 0, 0.9139], ["Zn", "4i", 0.3696, 0, 0.5378], ["Zn", "4i", 0.4522, 0, 0.1752]], "relaxed_in": "r²SCAN", "starting_structure": "a calculated one from the Alexandria database"}, "ground_state": {"method": "r²SCAN", "program": "dft", "energy_above_hull_meV_per_atom": 73, "magnetic_order": "none"}, "notes_on_the_results": {"notes": ["By Löwdin's projections in the DFT code, Ir1's d orbitals hold 8.66 electrons, and dxy + dx²−y² − (dxz + dyz)/2 − dz² is +0.03, with z along the axis of Vzz; Ir2's d orbitals hold 8.65 electrons, and dxy + dx²−y² − (dxz + dyz)/2 − dz² is +0.06, with z along the axis of Vzz. These counts move charge from anions to cations, so they compare only between sites with like neighbours, and to about 0.03 electron. A positive imbalance makes Vzz more positive, but uneven p orbitals, which aren't counted, often outweigh it.", "The gradient at Ir1 and Ir2 is less sure than the known error says.", "At Mg, Zn1, Zn2 and Zn3, a coarser mesh of k-points may change the gradient by up to a quarter, or by 0.04 × 10²¹ V/m² where it is small."]}, "run_times": {"this_property": ["r²SCAN single point with electric field gradients (11 atoms, 1,296 k-points): 44 s on 4 vCPUs (Intel Xeon).", "r²SCAN single point with electric field gradients on a coarser k-mesh as a check (11 atoms, 540 k-points): 27 s on 4 vCPUs (Intel Xeon).", "r²SCAN single point (11 atoms, 540 k-points): 20 s on 16 vCPUs (AMD EPYC).", "Together these used 10 vCPU-minutes."]}}